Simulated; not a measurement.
{"formula": "K3Tl2NpS6", "space_group": "C2/m", "property": "plasma frequency and Fermi velocity", "method": {"name": "r²SCAN+rVV10", "program": "The DFT code and BoltzTraP2 26.3.1", "known_error": "In our tests on 28 metals, its plasma frequencies missed the measured ones by 13% in the median and were mostly too high, most of all in the magnets Fe and FeSn, at 1.7 and 2.6 times the measured."}, "notes": ["BoltzTraP2 interpolated the bands from 770 irreducible k-points. The sums over the Fermi surface are at 300 K, without spin–orbit coupling. The plasma frequency is Drude's, unscreened. All electrons are taken to have one mean free path λ, which isn't calculated. Correlations that make electrons heavier are left out.", "In reality an actinide's 5f bands are much changed by spin–orbit coupling and by correlation, which are left out, so these figures are only a rough guide wherever those bands reach the Fermi level.", "These are the figures of the magnetic order that is given, and can change much with that order.", "The remaining notes are on the crystal's structure and ground state.", "A partly filled 5f shell has several states in r²SCAN, and a calculation can end in one that is up to 0.1 eV per atom above the lowest, with another gap and another ranking of the magnetic orders.", "The ground state's moments on neptunium are the spins alone, without the orbital moments that spin–orbit coupling brings. The real moments on neptunium, and their order, may be quite different, or they may vanish.", "r²SCAN+rVV10 can give a metal moments that are too large, or that the real one lacks, and can choose the wrong order."], "caution": "The crystal's structure or ground state is in some doubt; see the notes after the results.", "values": {"plasma_frequency_eV": 1.81, "rms_fermi_velocity_1e5_m_per_s": 2.78, "resistivity_times_mean_free_path_1e-16_ohm_m2": 44.0, "lowest_plasma_frequency_eV": 0.24, "highest_plasma_frequency_eV": 2.28, "resistivity_times_mean_free_path_along_best_axis_1e-16_ohm_m2": 28.1, "resistivity_times_mean_free_path_along_worst_axis_1e-16_ohm_m2": null}, "structure": {"cell": {"a": 7.042, "b": 12.202, "c": 7.639, "beta": 107.76}, "sites": [["K", "2a", 0, 0, 0], ["K", "4g", 0, 0.3268, 0], ["Tl", "4h", 0, 0.1655, 0.5], ["Np", "2d", 0, 0.5, 0.5], ["S", "4i", 0.2508, 0, 0.7102], ["S", "8j", 0.2293, 0.3399, 0.7071]], "relaxed_in": "r²SCAN+rVV10", "starting_structure": "a calculated one from the Alexandria database"}, "ground_state": {"method": "r²SCAN+rVV10", "program": "dft", "energy_above_hull_meV_per_atom": 70, "magnetic_order": "antiferromagnetic", "kind_of_order_is_decided_in_this_method": false}, "notes_on_the_results": {"notes": ["The plasma frequency is 2.28 eV along a, 2.14 along b and 0.24 normal to the ab plane, with a root mean square of 1.81. On their own k-mesh, these sums have 0.42 states per eV and atom at the Fermi level.", "The resistivity times λ is 28.1 × 10⁻¹⁶ Ω m² along a, 31.2 along b and 2000 normal to the ab plane, with a harmonic mean of 44.0. A product of over 999 isn't given as a value, since it is only rough, and the k-mesh's noise can make it far too low.", "The remaining notes are on the crystal's structure and ground state.", "The magnetic order is undecided, since the lowest states are too close to rank with confidence.", "The ground state's Fermi level lies about 0.4 eV above a gap of about 0.4 eV, with 2 electrons between them for every 24 atoms. r²SCAN puts the filled 5f levels of neptunium too high and the empty ones too low, which can close a gap."]}, "run_times": {"this_property": ["r²SCAN+rVV10 single point with band energies, 8 runs (24 atoms, 147 k-points, spin-polarised): from 2.3 min (bands at 320 k-points) to 20 min (bands at 280 k-points) on 16 vCPUs, summing to 66 min.", "BoltzTraP2, band interpolation and Boltzmann transport, 4 runs (24 atoms, 8 bands): from 2 s (44 irreducible k-points) to 5 s (770 irreducible k-points) on 4 vCPUs (AMD EPYC), summing to 11 s.", "Together these used 18 vCPU-hours."]}}